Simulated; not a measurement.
{"formula": "Ce2HfZrN4", "space_group": "P2/m", "property": "relaxed structure and formation energy", "method": {"name": "r²SCAN", "program": "dft", "known_error": "On compounds other than oxides and halides in our tests, it missed measured formation enthalpies by 0.06 eV per atom and volumes by 1.6% on average. Its competing phases and elements may have used any of our builds. Put on one zero, their energies agreed within 0.13 meV per atom in nine of ten, but about one magnetic run in fifty ended in another state."}, "notes": ["A learned potential took the relaxation's first steps, and DFT finished it. No distortion of lower symmetry was looked for, except any that an order of spins or orbitals brings, so the crystal may be unstable against one.", "The values with spin–orbit coupling rest on a further run, with no atom moved and the spins started along c. All the others leave it out.", "The hull is built from a list of measured and predicted phases of these elements, in the same method. Most of those were relaxed by a learned potential and then loosely by DFT, which in a few left the potential's cell as it was.", "In our tests the cohesive energies of 22 transition metals missed by 0.4 eV per atom on average, and a compound carries its elements' errors in proportion.", "The states at the Fermi level are averaged over about 0.1 eV.", "A label such as Ce1 counts that element's sites, in the structure's order.", "The formation energy is relative to fcc Ce, hcp Hf, ω-Zr (lower in r²SCAN than its usual form) and N₂ molecules.", "Our list of phases has no other structure of this formula, so none was compared.", "r²SCAN leaves the 4f electron of trivalent Ce at the Fermi level, which can make an insulator a metal. A partly filled 4f shell has several states in r²SCAN, and a calculation can end in one that is up to 0.1 eV per atom above the lowest.", "The moment on Ce is the spin alone, without the orbital moment, which opposes the spin and is usually larger."], "caution": "Some of these results are doubtful; see the notes after them.", "structure": {"cell": {"a": 5.745, "b": 3.316, "c": 6.042, "beta": 108.47}, "sites": [["Ce", "1a", 0, 0, 0], ["Ce", "1e", 0.5, 0.5, 0], ["Hf", "1f", 0, 0.5, 0.5], ["Zr", "1g", 0.5, 0, 0.5], ["N", "2m", 0.2331, 0, 0.7117], ["N", "2n", 0.2578, 0.5, 0.2862]], "relaxed_in": "r²SCAN", "before_relaxation": {"source": "a calculated one from the Alexandria database", "space_group": "P2/m", "cell": {"a": 5.798, "b": 3.338, "c": 6.002, "beta": 108.74}, "sites": [["Ce", "1a", 0, 0, 0], ["Ce", "1e", 0.5, 0.5, 0], ["Hf", "1f", 0, 0.5, 0.5], ["Zr", "1g", 0.5, 0, 0.5], ["N", "2m", 0.2338, 0, 0.7167], ["N", "2n", 0.2551, 0.5, 0.2803]]}}, "values": {"formation_energy_eV_per_atom": -1.866, "energy_above_hull_meV_per_atom": 0, "cohesive_energy_eV_per_atom": 6.76, "band_gap_eV": 0.0, "states_at_fermi_level_per_eV_per_atom": 0.51, "unenhanced_sommerfeld_coefficient_mJ_per_K2_per_mol_of_atoms": 1.2, "density_g_per_cm3": 9.22, "volume_Å3_per_atom": 13.65, "magnetic_order": "antiferromagnetic", "kind_of_order_is_decided_in_this_method": false, "net_moment_μB_per_formula_unit": 0.0, "formation_energy_with_spin_orbit_eV_per_atom": -1.867, "band_gap_with_spin_orbit_eV": 0.0, "states_at_fermi_level_with_spin_orbit_per_eV_per_atom": 0.51, "dimensions_of_bonding": 3, "is_polar": false, "nearest_neighbours_Å": {"Hf–N": 2.25, "Zr–N": 2.28, "Ce–N": 2.51}, "neighbours": {"Ce1": "6 N at 2.51 Å, 6 Ce at 3.32 Å, 4 Hf at 3.45 Å and 2 Zr at 3.45 Å [CeN₆ octahedron, angles 81 to 99°]", "Ce2": "6 N at 2.54 Å, 6 Ce at 3.32 Å, 4 Zr at 3.45 Å and 2 Hf at 3.45 Å [CeN₆ octahedron, angles 82 to 98°]", "Hf": "6 N (2 at 2.25 and 4 at 2.26 Å), 2 Hf at 3.32 Å, 4 Zr at 3.32 Å and 6 Ce at 3.45 Å [HfN₆ octahedron, angles 85 to 95°]", "Zr": "6 N (4 at 2.28 and 2 at 2.29 Å), 2 Zr at 3.32 Å, 4 Hf at 3.32 Å and 6 Ce at 3.45 Å [ZrN₆ octahedron, angles 85 to 95°]", "N1": "2 Hf at 2.26 Å, 1 Zr at 2.29 Å and 3 Ce (1 at 2.51 and 2 at 2.54 Å)", "N2": "1 Hf at 2.25 Å, 2 Zr at 2.28 Å and 3 Ce (2 at 2.51 and 1 at 2.54 Å)"}, "lowest_mixture_of_other_formulas": [{"formula": "CeHfN2", "space_group": "R-3m", "share_of_atoms": 0.5, "formation_energy_eV_per_atom": -1.874, "structure_is_by_analogy": true}, {"formula": "CeZrN2", "space_group": "R-3m", "share_of_atoms": 0.5, "formation_energy_eV_per_atom": -1.859, "structure_is_by_analogy": true}], "energy_above_that_mixture_meV_per_atom": 0}, "notes_on_the_results": {"notes": ["Through its 6 N, Ce1 shares edges with 6 Ce, 4 Hf and 2 Zr, and corners with 6 Zr. Through its 6 N, Ce2 shares edges with 6 Ce, 2 Hf and 4 Zr, and corners with 6 Hf. Through its 6 N, Hf shares edges with 6 Ce, 2 Hf and 4 Zr, and corners with 6 Ce. Through its 6 N, Zr shares edges with 6 Ce, 4 Hf and 2 Zr, and corners with 6 Ce.", "The magnetic order is undecided, since the lowest states are too close to rank with confidence. DFT often gives a metal weak moments that the real one lacks, so this one's may not be real."]}, "run_times": {"relaxation_and_ground_state": ["The learned potential PET-MAD, first guess at the structure, which DFT may not use (8 atoms): 13 s on 4 vCPUs (AMD EPYC).", "r²SCAN single point, 7 runs (8 atoms): from 12 s (300 k-points, light settings) to 23 s (288 k-points, spin-polarised, light settings) on 4 vCPUs (Intel Xeon), summing to 2.2 min.", "r²SCAN single point, 10 runs (spin-polarised): from 16 s (16 atoms, 144 k-points, light settings) to 73 s (16 atoms, 150 k-points, light settings) on 16 vCPUs (Intel Xeon), summing to 5.1 min.", "r²SCAN relaxation, 2 runs (spin-polarised): 24 s (8 atoms, 360 k-points, 6 steps) and 82 s (16 atoms, 432 k-points, 4 steps) on 16 vCPUs (Intel Xeon).", "r²SCAN single point (16 atoms, 144 k-points, spin-polarised, light settings): 4.8 min on 16 vCPUs (Intel Xeon).", "r²SCAN single point with band energies (16 atoms, 432 k-points, bands at 282 k-points, spin-polarised): 38 s on 16 vCPUs (AMD EPYC).", "r²SCAN single point with density of states (16 atoms, 100 k-points, 800-point k-mesh for the density of states, spin-polarised): 43 s on 16 vCPUs (Intel Xeon).", "r²SCAN+SOC single point with density of states (16 atoms, 100 k-points, 800-point k-mesh for the density of states): 2.6 min on 16 vCPUs (Intel Xeon).", "Together these used 4.3 vCPU-hours."]}}